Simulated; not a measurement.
{"formula": "Sr7Pt3", "space_group": "Pnma", "property": "relaxed structure and formation energy", "method": {"name": "r²SCAN", "program": "our DFT code", "known_error": "On alloys and other crystals with few anions or none in our tests, it missed measured formation enthalpies by 0.05 eV per atom and volumes by 1.5% on average. Its competing phases and elements may have used any of our builds. Put on one zero, their energies agreed within 0.13 meV per atom in nine of ten, but about one magnetic run in fifty ended in another state."}, "notes": ["A learned potential took the relaxation's first steps, and DFT finished it. No distortion of lower symmetry was looked for, except any that an order of spins or orbitals brings, so the crystal may be unstable against one.", "The values with spin–orbit coupling rest on a further run, with no atom moved. All the others leave it out. In our tests on six compounds, our DFT code and VASP differed by 0.01 eV per atom on average in the coupling's effect on the formation energy.", "The hull is built from a list of measured and predicted phases of these elements, in the same method. Most of those were relaxed by a learned potential and then loosely by DFT, which in a few left the potential's cell as it was.", "In our tests the cohesive energies of 22 transition metals missed by 0.4 eV per atom on average, and a compound carries its elements' errors in proportion.", "The states at the Fermi level are averaged over about 0.1 eV.", "A label such as Sr1 counts that element's sites, in the structure's order.", "The formation energy is relative to fcc Sr (ferromagnetic in r²SCAN, unlike the real metal; the moments lower that metal by about 8 meV per Sr atom) and fcc Pt.", "Our list of phases has no other structure of this formula, so none was compared."], "values": {"formation_energy_eV_per_atom": -0.664, "energy_above_hull_meV_per_atom": 0, "cohesive_energy_eV_per_atom": 3.62, "band_gap_eV": 0.0, "states_at_fermi_level_per_eV_per_atom": 0.48, "unenhanced_sommerfeld_coefficient_mJ_per_K2_per_mol_of_atoms": 1.12, "density_g_per_cm3": 5.71, "volume_Å3_per_atom": 34.88, "magnetic_order": "none", "formation_energy_with_spin_orbit_eV_per_atom": -0.626, "band_gap_with_spin_orbit_eV": 0.0, "states_at_fermi_level_with_spin_orbit_per_eV_per_atom": 0.5, "dimensions_of_bonding": 3, "is_polar": false, "nearest_neighbours_Å": {"Sr–Pt": 3.02}, "neighbours": {"Sr1": "2 Pt at 3.02 and 3.04 Å (140° apart) and 6 Sr (2 at 3.91, 2 at 3.92 and 2 at 3.96 Å)", "Sr2": "3 Pt (1 at 3.05, 1 at 3.08 and 1 at 3.53 Å, the nearest two 138° apart) and 10 Sr at 3.80 to 4.26 Å", "Sr3": "3 Pt (1 at 3.07, 1 at 3.18 and 1 at 3.27 Å) and 8 Sr at 3.69 to 4.14 Å", "Sr4": "4 Pt at 3.16 to 3.29 Å and 9 Sr at 3.69 to 4.19 Å", "Pt1": "8 Sr at 3.02 to 3.53 Å", "Pt2": "7 Sr at 3.05 to 3.29 Å"}, "lowest_mixture_of_other_formulas": [{"formula": "Sr2Pt", "space_group": "Fm-3m", "share_of_atoms": 0.6, "formation_energy_eV_per_atom": -0.714, "structure_is_from": "Alexandria"}, {"formula": "Sr3Pt", "space_group": "P6_322", "share_of_atoms": 0.4, "formation_energy_eV_per_atom": -0.571, "structure_is_from": "OQMD"}], "energy_above_that_mixture_meV_per_atom": -7}, "measured": ["Measured at an unlisted temperature: a = 7.929 Å, b = 24.326 Å and c = 7.100 Å (Fornasini and Palenzona, Journal of Solid State Chemistry 47, 30, 1983; COD 1523632). The relaxed volume is 1.9% larger. In the measured cell, the relaxed fractional coordinates put every atom within 0.08 Å of its measured place.", "Measured: volume 34.24 Å³/atom (diffraction)."], "structure": {"cell": {"a": 7.981, "b": 24.361, "c": 7.176}, "sites": [["Sr", "4c", 0.1762, 0.25, 0.1497], ["Sr", "8d", 0.0447, 0.618, 0.6572], ["Sr", "8d", 0.1665, 0.5229, 0.1776], ["Sr", "8d", 0.1809, 0.6743, 0.1876], ["Pt", "4c", 0.02, 0.25, 0.5335], ["Pt", "8d", 0.1225, 0.0947, 0.9643]], "relaxed_in": "r²SCAN", "before_relaxation": {"source": "a measured one from the Crystallography Open Database", "space_group": "Pnma", "cell": {"a": 7.929, "b": 24.326, "c": 7.1}, "sites": [["Sr", "4c", 0.1764, 0.25, 0.1444], ["Sr", "8d", 0.041, 0.6158, 0.6514], ["Sr", "8d", 0.1702, 0.5216, 0.1808], ["Sr", "8d", 0.1788, 0.6744, 0.1829], ["Pt", "4c", 0.0226, 0.25, 0.5364], ["Pt", "8d", 0.1184, 0.0966, 0.9615]]}}, "notes_on_the_results": {"notes": ["The relaxed crystal is itself among the listed phases, one from the Materials Project, and the Materials Project or the COD lists a sample in its space group.", "No lower state came from starting with parallel spins."]}, "run_times": {"relaxation_and_ground_state": ["The learned potential PET-MAD, first guess at the structure, which DFT may not use (40 atoms): 11 s on 4 vCPUs (AMD EPYC).", "Our DFT code, r²SCAN single point, 5 runs (40 atoms): from 15 s (24 k-points, light settings) to 65 s (12 k-points, spin-polarised) on 16 vCPUs (AMD EPYC), summing to 3.8 min.", "Our DFT code, r²SCAN relaxation (40 atoms, 32 k-points, 4 steps): 55 s on 16 vCPUs (AMD EPYC).", "Our DFT code, r²SCAN single point with band energies (40 atoms, 40 k-points, bands at 41 k-points): 60 s on 16 vCPUs (AMD EPYC).", "Our DFT code, r²SCAN single point with density of states (40 atoms, 18 k-points, 144-point k-mesh for the density of states): 44 s on 16 vCPUs (AMD EPYC).", "Our DFT code, r²SCAN+SOC single point with density of states (40 atoms, 18 k-points, 144-point k-mesh for the density of states): 3.4 min on 16 vCPUs (AMD EPYC).", "Together these used 2.6 vCPU-hours."]}}